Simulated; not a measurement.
{"material": "amorphous SiO₂/largely crystalline HfO₂ with an oxide layer of 75% B and 25% Sn", "family": "dipole layers between amorphous silica and largely crystalline hafnia", "design": {"dopant": "Sn", "codopant": "B", "share": 75}, "added_cations_1e14_per_cm2": {"B": 5.44, "Sn": 1.81}, "method": "Learned potentials made this structure. NEP89 quenched the two films, and PET-MAD relaxed them, and then, with every mass set to 25 u, melted the middle of the stack at 5000 K, held it at 3200 K for 4.5 ps, cooled it to 1400 K in 9 ps and then to 100 K, and relaxed it. r²SCAN at 500 eV (PAW, Γ point, dipole correction) then relaxed it for up to 12 steps, towards 0.12 eV/Å. Atoms tagged 0 stayed where the potentials put them, and those tagged 2 moved as one body. The undoped stacks' and crystalline oxides' values were calculated beforehand in the DFT code, with the same PAW files. A threshold shift is the vacuum step of a blank, which is the same stack with a layer of HfO₂, less this stack's.", "check_against_measurements": "This method missed its check: for six elements, differences between mean shifts were 0.32 V off, where 0.25 was allowed and predicting no change gives 0.44. That supports a large change's direction, and not its size. The other quantities are unchecked. No measured shift was compared for B. No measured shift was compared for Sn.", "limits": "There is no silicon channel, gate metal or fixed charge, and the layer was put at the interface by hand. The potentials have no explicit long-range electrostatics. PET-MAD's energies favour large dipoles more than r²SCAN's do, so it probably exaggerates differences between layers. The slab's free faces can set its gap. The melt's height is fixed by an assumed volume for each oxide, which the added thickness mostly repeats.", "note": "This is one small glass. Its step scatters from glass to glass by 0.6 to 1.2 V, depending on the layer, so only the mean of many is a prediction. A state's shares are as the DFT code divides it among the atoms, and another division would give other shares.", "zero_of_the_shifts": "The blank only adds HfO₂ to HfO₂, which should shift nothing, yet its vacuum step lies 0.26 ± 0.05 V from that of the stack with no layer, for an unknown cause. So the zero of these shifts is unsure by about that much, and those from the blank were mostly more negative than the measured ones. This layer's mean shift is negative from the blank and positive from the stack with no layer, so the calculation doesn't show which way it moves a threshold.", "threshold_shift_of_all_cells_V": {"mean": -0.013, "standard_error": 0.08, "cells": 111, "mean_from_the_stack_with_no_layer": 0.24}, "left_out_of_the_mean_because": "the gap was under 0.2 eV", "r2SCAN": {"vacuum_step_hafnia_less_silica_eV": -3.64, "slab_gap_eV": 0.041, "highest_filled_state_shares": {"O": 0.95, "Si": 0.05, "Hf": 0.0, "Sn": 0.0, "B": 0.0}, "lowest_empty_state_shares": {"O": 0.51, "Si": 0.0, "Hf": 0.14, "Sn": 0.35, "B": 0.0}, "threshold_shift_V": 1.995, "largest_force_left_eV_per_angstrom": 0.167, "dopants": {"B": {"effective_coordination_number": 2.95, "oxygen_bond_angstrom": 1.367, "share_of_its_oxygens_on_Si": 0.38, "share_of_its_oxygens_on_Hf": 0.5}, "Sn": {"effective_coordination_number": 6.19, "oxygen_bond_angstrom": 2.11, "share_of_its_oxygens_on_Si": 0.0, "share_of_its_oxygens_on_Hf": 1.0}}, "Si_O_Si_bridges": 44, "oxygens_on_one_Si": 8, "O_O_bonds": 0}, "structure_from_the_learned_potentials": {"cell_angstrom": [10.5, 10.5, 29.0], "elements": "O Si Si O O Si Si O O Si O O Si O O O O O Si O O O O O O O O O Si O O Si O O O Si Si O O O Si O O O Si O O Si O O Si Si Si O Si O O O O Si O O Si Si Si O Si Si O O O O O O Hf O Hf Hf O O O O Hf Hf O Hf O O O O O O Hf Hf O O Hf Hf O O Hf O O Hf Hf O O O O Hf Hf O O Hf O O Hf O O O O O Hf O O Hf O Hf O Hf O O O O Hf O O O Hf O O O O Hf Sn O O B O B B B O Sn O O B O O B O O O O O", "tags": "011101000001011010001111010101010000000011110111101000111001010111011001112211222121221112221211221122122221111211211122121212111222221211221121111111111111111111111", "positions_angstrom": [[0.079, 10.281, 7.809], [7.779, 2.269, 12.187], [7.167, 5.685, 10.752], [0.785, 3.507, 9.93], [1.404, 2.57, 7.606], [6.617, 3.166, 9.282], [5.028, 10.358, 7.174], [2.867, 2.865, 5.495], [10.083, 4.404, 7.829], [9.795, 4.608, 6.218], [2.537, 8.238, 8.578], [7.351, 2.417, 10.61], [1.362, 2.436, 5.984], [8.94, 8.487, 11.85], [4.606, 0.724, 11.158], [9.0, 10.304, 5.65], [7.122, 7.234, 10.282], [5.268, 10.115, 8.753], [1.043, 3.939, 8.405], [8.203, 4.44, 5.866], [8.661, 9.223, 9.389], [5.922, 5.168, 11.67], [0.759, 2.005, 12.055], [0.678, 8.77, 10.429], [4.459, 1.349, 6.87], [0.668, 7.532, 12.875], [0.972, 0.906, 5.594], [4.388, 8.604, 11.165], [0.024, 10.211, 6.172], [4.12, 5.333, 9.766], [4.045, 9.175, 6.641], [3.99, 2.126, 10.612], [6.815, 3.069, 7.65], [0.403, 8.743, 5.651], [2.076, 5.134, 8.011], [9.358, 0.05, 8.862], [3.682, 5.298, 8.232], [0.218, 3.483, 5.457], [10.279, 6.094, 5.768], [7.656, 1.917, 5.531], [4.101, 7.686, 12.501], [2.882, 8.224, 13.431], [8.511, 5.62, 11.638], [2.507, 1.658, 10.104], [0.621, 7.326, 6.391], [3.636, 6.155, 12.175], [8.781, 1.011, 12.393], [5.178, 9.883, 10.434], [6.698, 9.705, 10.968], [2.228, 7.192, 6.18], [0.055, 8.695, 11.934], [4.264, 2.882, 6.341], [7.805, 0.562, 6.395], [8.265, 0.832, 7.941], [10.31, 1.056, 12.952], [5.1, 2.639, 9.537], [7.073, 4.72, 9.463], [6.435, 10.212, 6.391], [4.238, 3.925, 7.599], [4.333, 4.979, 11.318], [4.31, 6.599, 7.479], [1.335, 6.313, 10.163], [3.308, 7.849, 7.189], [0.928, 1.978, 10.444], [1.175, 7.632, 9.306], [10.19, 1.027, 9.91], [7.058, 3.302, 6.079], [7.861, 8.631, 10.66], [5.418, 7.571, 13.476], [5.545, 3.432, 5.462], [0.199, 7.421, 7.975], [0.348, 10.047, 12.803], [9.754, 7.185, 19.714], [7.172, 8.877, 17.473], [4.222, 3.746, 22.017], [0.34, 3.749, 23.492], [6.979, 2.274, 15.402], [3.18, 3.737, 18.249], [5.638, 5.501, 21.534], [3.108, 5.496, 21.729], [2.782, 0.245, 23.54], [2.018, 9.009, 17.87], [6.886, 1.995, 23.118], [0.607, 5.474, 19.41], [8.359, 5.497, 21.729], [6.887, 8.995, 23.118], [4.541, 0.265, 19.884], [1.767, 7.239, 19.691], [6.999, 7.23, 19.382], [8.031, 7.245, 23.541], [5.591, 3.749, 23.489], [5.635, 1.999, 21.532], [0.636, 1.967, 19.447], [1.637, 8.994, 23.119], [7.008, 3.848, 19.567], [6.151, 4.055, 15.766], [1.637, 5.495, 23.12], [4.223, 7.246, 22.018], [1.988, 5.511, 17.821], [2.067, 1.956, 17.892], [1.636, 1.995, 23.117], [0.341, 0.249, 23.491], [7.162, 5.448, 17.421], [9.474, 3.746, 22.018], [9.473, 7.248, 22.018], [0.34, 7.251, 23.494], [0.386, 2.0, 21.534], [8.761, 2.982, 15.643], [7.228, 2.175, 17.711], [10.493, 5.746, 15.381], [5.861, 5.531, 19.386], [3.109, 8.995, 21.729], [1.737, 0.223, 19.744], [5.866, 2.033, 19.37], [8.032, 0.245, 23.54], [9.72, 0.274, 19.87], [8.514, 0.321, 18.102], [4.477, 7.276, 19.857], [2.781, 7.243, 23.542], [3.108, 1.998, 21.728], [9.746, 1.966, 17.95], [8.358, 8.997, 21.729], [8.603, 7.26, 17.91], [2.783, 3.745, 23.543], [6.363, 8.817, 15.176], [9.472, 0.247, 22.016], [4.478, 9.043, 17.922], [3.153, 7.255, 18.269], [9.649, 9.111, 17.962], [4.222, 0.247, 22.017], [5.59, 0.25, 23.49], [0.388, 5.501, 21.535], [8.359, 1.997, 21.728], [5.59, 7.249, 23.493], [0.589, 9.012, 19.417], [0.387, 8.999, 21.534], [9.746, 5.302, 17.816], [0.467, 3.755, 15.553], [6.887, 5.495, 23.119], [5.637, 8.999, 21.535], [4.522, 1.958, 17.866], [4.48, 3.709, 19.836], [8.033, 3.745, 23.542], [5.861, 8.97, 19.376], [3.199, 0.238, 18.303], [3.857, 3.435, 11.614], [1.784, 3.748, 19.671], [6.43, 5.318, 16.194], [9.237, 7.11, 16.088], [6.954, 9.437, 16.203], [1.736, 7.504, 13.724], [10.105, 2.793, 15.19], [4.454, 5.505, 17.947], [8.53, 3.7, 18.161], [7.009, 0.218, 19.416], [7.409, 0.243, 16.105], [5.948, 7.576, 14.72], [1.613, 6.759, 14.869], [6.718, 2.113, 13.456], [8.912, 4.864, 12.689], [9.765, 3.738, 19.87], [10.36, 1.64, 14.482], [9.495, 5.413, 13.78], [8.69, 3.522, 12.681], [6.086, 6.455, 15.515]]}, "structure_after_r2SCAN": {"cell_angstrom": [10.5, 10.5, 29.0], "elements": "O Si Si O O Si Si O O Si O O Si O O O O O Si O O O O O O O O O Si O O Si O O O Si Si O O O Si O O O Si O O Si O O Si Si Si O Si O O O O Si O O Si Si Si O Si Si O O O O O O Hf O Hf Hf O O O O Hf Hf O Hf O O O O O O Hf Hf O O Hf Hf O O Hf O O Hf Hf O O O O Hf Hf O O Hf O O Hf O O O O O Hf O O Hf O Hf O Hf O O O O Hf O O O Hf O O O O Hf Sn O O B O B B B O Sn O O B O O B O O O O O", "tags": "011101000001011010001111010101010000000011110111101000111001010111011001112211222121221112221211221122122221111211211122121212111222221211221121111111111111111111111", "positions_angstrom": [[0.079, 10.281, 7.809], [7.944, 2.309, 11.809], [7.038, 5.73, 10.649], [0.81, 3.49, 9.936], [1.404, 2.57, 7.606], [6.569, 3.233, 9.204], [5.028, 10.358, 7.174], [2.867, 2.865, 5.495], [10.083, 4.404, 7.829], [9.795, 4.608, 6.218], [2.537, 8.238, 8.578], [7.544, 2.443, 10.264], [1.362, 2.436, 5.984], [8.934, 8.376, 11.878], [4.604, 0.713, 11.178], [9.0, 10.304, 5.65], [7.02, 7.298, 10.274], [5.268, 10.115, 8.753], [1.043, 3.939, 8.405], [8.203, 4.44, 5.866], [8.663, 9.251, 9.461], [5.866, 5.164, 11.646], [0.84, 1.89, 12.016], [0.7, 8.774, 10.502], [4.459, 1.349, 6.87], [0.777, 7.617, 13.093], [0.972, 0.906, 5.594], [4.273, 8.605, 10.849], [0.024, 10.211, 6.172], [4.088, 5.316, 9.77], [4.045, 9.175, 6.641], [3.988, 2.114, 10.625], [6.815, 3.069, 7.65], [0.403, 8.743, 5.651], [2.076, 5.134, 8.011], [9.358, 0.05, 8.862], [3.682, 5.298, 8.232], [0.218, 3.483, 5.457], [10.279, 6.094, 5.768], [7.656, 1.917, 5.531], [4.048, 7.697, 12.16], [3.045, 8.429, 13.234], [8.467, 5.564, 11.345], [2.541, 1.638, 10.054], [0.621, 7.326, 6.391], [3.516, 6.155, 12.113], [8.775, 0.977, 12.195], [5.174, 9.906, 10.382], [6.66, 9.706, 11.02], [2.228, 7.192, 6.18], [0.046, 8.656, 11.974], [4.264, 2.882, 6.341], [7.805, 0.562, 6.395], [8.265, 0.832, 7.941], [10.264, 1.04, 12.859], [5.109, 2.656, 9.595], [6.851, 4.822, 9.344], [6.435, 10.212, 6.391], [4.238, 3.925, 7.599], [4.272, 4.955, 11.309], [4.31, 6.599, 7.479], [1.292, 6.333, 10.226], [3.308, 7.849, 7.189], [0.967, 1.949, 10.396], [1.178, 7.602, 9.325], [10.21, 1.032, 9.885], [7.058, 3.302, 6.079], [7.835, 8.637, 10.696], [5.502, 7.533, 12.878], [5.545, 3.432, 5.462], [0.199, 7.421, 7.975], [0.251, 10.008, 12.886], [9.497, 7.41, 18.841], [6.99, 9.175, 16.609], [3.955, 3.955, 21.094], [0.073, 3.958, 22.568], [6.742, 2.617, 14.764], [2.938, 3.932, 17.305], [5.371, 5.71, 20.611], [2.841, 5.705, 20.806], [2.515, 0.454, 22.617], [1.767, 9.296, 16.929], [6.619, 2.204, 22.194], [0.401, 5.674, 18.518], [8.092, 5.706, 20.806], [6.62, 9.204, 22.195], [4.253, 0.48, 18.936], [1.514, 7.443, 18.597], [6.734, 7.451, 18.456], [7.764, 7.454, 22.618], [5.324, 3.958, 22.566], [5.368, 2.208, 20.609], [0.438, 2.163, 18.55], [1.37, 9.203, 22.196], [6.747, 4.056, 18.744], [5.938, 4.45, 14.901], [1.37, 5.704, 22.197], [3.956, 7.456, 21.096], [1.708, 5.609, 16.878], [1.865, 2.15, 17.005], [1.37, 2.204, 22.194], [0.074, 0.458, 22.568], [7.027, 5.556, 16.705], [9.207, 3.955, 21.094], [9.206, 7.457, 21.095], [0.073, 7.46, 22.57], [0.119, 2.209, 20.611], [8.546, 3.386, 15.098], [7.014, 2.394, 16.947], [10.634, 5.991, 14.869], [5.585, 5.752, 18.479], [2.842, 9.204, 20.806], [1.51, 0.429, 18.841], [5.606, 2.256, 18.478], [7.765, 0.454, 22.617], [9.482, 0.473, 19.0], [8.274, 0.527, 17.29], [4.198, 7.485, 18.892], [2.514, 7.452, 22.619], [2.841, 2.207, 20.805], [9.515, 2.164, 17.129], [8.091, 9.206, 20.806], [8.392, 7.498, 17.031], [2.516, 3.954, 22.62], [6.261, 9.167, 14.306], [9.205, 0.456, 21.093], [4.25, 9.226, 16.921], [2.855, 7.458, 17.081], [9.429, 9.336, 17.088], [3.955, 0.456, 21.094], [5.323, 0.459, 22.567], [0.121, 5.71, 20.612], [8.092, 2.206, 20.804], [5.323, 7.458, 22.57], [0.381, 9.228, 18.495], [0.12, 9.208, 20.61], [9.553, 5.544, 16.985], [0.355, 3.932, 15.136], [6.62, 5.704, 22.196], [5.37, 9.208, 20.612], [4.348, 2.234, 16.881], [4.205, 3.923, 18.917], [7.766, 3.954, 22.619], [5.567, 9.149, 18.436], [2.968, 0.437, 17.322], [3.811, 3.415, 11.646], [1.547, 3.942, 18.77], [6.332, 5.602, 15.465], [9.241, 7.309, 15.295], [6.803, 9.78, 15.358], [1.964, 7.803, 13.762], [9.935, 3.012, 14.818], [4.227, 5.702, 16.979], [8.317, 3.929, 17.317], [6.729, 0.421, 18.558], [7.246, 0.571, 15.297], [6.004, 7.838, 14.067], [1.979, 7.196, 15.009], [6.695, 2.364, 12.867], [9.12, 4.83, 12.264], [9.52, 3.961, 18.989], [10.15, 1.738, 14.338], [9.831, 5.43, 13.235], [8.977, 3.472, 12.286], [6.268, 6.914, 15.054]]}, "run_times": ["melt and quench of 2 cells with the learned potential PET-MAD, 64 runs (165 atoms): 3,891 to 7,274 s each on 4 vCPUs (AMD EPYC).", "r²SCAN relaxation, 127 runs (165 atoms): 132 to 909 s each on 16 vCPUs (AMD EPYC, Intel Xeon).", "HSE06 single point, 4 runs (165 atoms): 714 to 772 s each on 16 vCPUs (Intel Xeon)."]}